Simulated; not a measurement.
{"material": "Sr₀.₅Pb₀.₅SnO₃/PbHf₀.₂₅Ti₀.₇₅O₃ on PbHf₀.₂₅Ti₀.₇₅O₃(001)", "family": "junctions of perovskite oxides", "design": {"substrate": "PbHf0.25Ti0.75O3", "face": "001", "first": "Sr0.5Pb0.5SnO3", "second": "PbHf0.25Ti0.75O3"}, "junction": "Sr₀.₅Pb₀.₅SnO₃/PbHf₀.₂₅Ti₀.₇₅O₃ on PbHf₀.₂₅Ti₀.₇₅O₃(001)", "structure": "perovskite", "substrate": "PbHf₀.₂₅Ti₀.₇₅O₃", "face": "(001)", "method": {"program": "dft", "version": "0.2.0 for most permittivities and relaxations of superlattices", "settings": "PAW at 520 eV. Each layer is relaxed in r²SCAN as a strained bulk crystal. Its band edges are those of a dielectric-dependent hybrid, which is PBE0 with its share of exact exchange set once to the inverse of the layer's electronic permittivity in r²SCAN. r²SCAN adds the shifts from a finer k-mesh and from spin–orbit coupling. The potentials at the atoms of an r²SCAN superlattice line up the two layers, whose middles are held while the interfaces relax, and the barriers are the mean of its two interfaces'."}, "check_against_measurements": {"summary": "The barrier for holes was compared with five measured junctions (Schafranek et al., 2011; Treske et al., 2015; Baniecki et al., 2017; Kim et al., 2019; Hoffmann et al., 2026), which are too few for a verdict. Two of the five are photoemission values that their authors think 0.3 and 0.4 eV too small, and two more junctions were left out since laboratories disagree. Its mean error was 0.58 eV in a value, more than the measured values' mean size of 0.34 eV, and 0.43 eV in a change between two junctions, which beats predicting no change (0.73 eV) only through one of the five. Two barriers calculated as 1.1 eV were measured as 0.16 and 0.30 eV, and one calculated as −0.54 eV as 0.15 eV. HSE06, which hadn't been chosen beforehand, did better on the same five, with 0.37 eV in a value and 0.16 eV in a change. The barrier for electrons did worse than predicting no change, with a mean error of 1.2 eV on six junctions, whose values were derived from valence offsets and gaps, or from tunnelling fits that their authors call underestimates (Kim et al., 2017 and 2019; Cho et al., 2021). Alloys and the gaps are unchecked.", "properties": {"barrier for holes": {"bar": "missed, with too few cases, an error in a change of 0.43 eV, against a bar of 0.35 and 0.73 for predicting no change, and an error in a value of 0.58 eV, against a bar of 0.17", "least_change_taken_as_resolved": "0.75 eV"}}, "failed": {"barrier for electrons": "an error in a change of 0.83 eV, against a bar of 0.13 and 0.27 for predicting no change"}}, "warnings": "An alloy is one small ordered cell, the interfaces are undoped, and the atoms don't vibrate. Whether a layer could be grown, or would relax its strain, separate or take another structure, is untested. Each bulk layer keeps a centre of inversion, so a ferroelectric is calculated unpolarised. The superlattice's free planes can polarise. In five junctions with a titanate, barring their moves in the plane changed the r²SCAN line-up by up to 0.05 eV. Relaxed in the DFT code's r²SCAN, eleven alloys' lattice constants lay from 0.1% below to 0.8% above the interpolated ones, so an alloy's strains can be out by that much. Two B cations in equal amounts are in rock-salt order, whose gap may be far from a random alloy's. The layers share an AO plane at one interface and a BO₂ plane at the other, and the barriers are the mean of the two. Those planes leave no charge even where the cations' valences differ, so any electron gas is left out.", "definitions": "The barrier for electrons is the second layer's conduction edge less the first's, and that for holes is the first's valence edge less the second's. Of the four methods, the last is the result, and the only one that the check against measurements speaks of. The substrate only sets the lattice in the plane. Strain is positive under tension, against a lattice that in an alloy is interpolated linearly between calculated ones.", "barriers_from_the_first_layer_into_the_second_eV": {"r²SCAN": {"electrons": -0.551, "holes": 0.033}, "HSE06": {"electrons": -0.26, "holes": -0.082}, "dielectric-dependent hybrid": {"electrons": -0.494, "holes": -0.37}, "that hybrid with spin–orbit coupling": {"electrons": -0.515, "holes": -0.354}}, "calculated_alignment": "straddling (type I)", "layers": [{"material": "Sr₀.₅Pb₀.₅SnO₃", "is_an_ordered_model_of_an_alloy": true, "strains_along_the_cell_vectors_in_the_plane_percent": [-1.99, -1.99], "principal_strains_in_the_plane_percent": [-1.99, -1.99], "strain_along_the_growth_percent": 2.05, "mean_bonds_A": {"Sn–O": 2.053}, "mean_B_O_B_angles_degrees": {"in the plane": 156.4, "across the plane": 163.2}, "electronic_permittivity_r2scan": 4.71, "share_of_exact_exchange": 0.212, "orbitals_of_the_edges_r2scan": {"valence": {"O 2s": 0.009, "O 2p": 0.682, "Sn 5p": 0.017, "Pb 6s": 0.291}, "conduction": {"O 2s": 0.152, "O 2p": 0.248, "Sn 5s": 0.538, "Sr 5s": 0.016, "Pb 6s": 0.042}}, "gap_eV": {"r²SCAN": 2.341, "HSE06": 2.991, "dielectric-dependent hybrid": 3.396, "that hybrid with spin–orbit coupling": 3.378}, "structure_before_relaxing_A": {"symbols": ["O", "O", "O", "O", "O", "O", "O", "O", "O", "O", "O", "O", "Sn", "Sn", "Sn", "Sn", "Sr", "Pb", "Sr", "Pb"], "cell": [[5.627, 0.0, 0.0], [0.0, 5.627, 0.0], [0.0, 0.0, 8.217296]], "positions": [[1.266075, 1.547425, -0.205432], [4.079575, 1.266075, 0.205432], [1.547425, 4.360925, -0.205432], [4.360925, 4.079575, 0.205432], [0.28135, 0.0, 2.054324], [2.53215, 2.8135, 2.054324], [1.266075, 1.547425, 4.31408], [4.079575, 1.266075, 3.903216], [1.547425, 4.360925, 4.31408], [4.360925, 4.079575, 3.903216], [-0.28135, 0.0, 6.162972], [3.09485, 2.8135, 6.162972], [0.0, 0.0, 0.0], [2.8135, 2.8135, 0.0], [0.0, 0.0, 4.108648], [2.8135, 2.8135, 4.108648], [2.8135, 0.0, 2.054324], [0.0, 2.8135, 2.054324], [2.8135, 0.0, 6.162972], [0.0, 2.8135, 6.162972]]}, "structure_after_relaxing_A": {"symbols": ["O", "O", "O", "O", "O", "O", "O", "O", "O", "O", "O", "O", "Sn", "Sn", "Sn", "Sn", "Sr", "Pb", "Sr", "Pb"], "cell": [[5.627, 0.0, 0.0], [0.0, 5.627, 0.0], [0.0, 0.0, 8.285394]], "positions": [[1.184058, 1.62879, 8.012356], [3.951462, 1.141439, 0.171579], [1.675538, 4.485561, 8.113815], [4.442942, 3.99821, 0.273038], [0.292123, 0.080664, 2.071349], [2.503733, 2.815575, 2.071349], [1.184058, 1.62879, 4.415735], [3.951462, 1.141439, 3.971118], [1.675538, 4.485561, 4.314276], [4.442942, 3.99821, 3.869659], [5.334877, -0.080664, 6.214046], [3.123267, 2.811425, 6.214046], [-0.0, 0.0, 0.0], [2.8135, 2.8135, 0.0], [-0.0, 0.0, 4.142697], [2.8135, 2.8135, 4.142697], [2.847966, -0.127817, 2.071349], [0.01923, 2.706335, 2.071349], [2.779034, 0.127817, 6.214046], [-0.01923, 2.920665, 6.214046]]}}, {"material": "PbHf₀.₂₅Ti₀.₇₅O₃", "is_an_ordered_model_of_an_alloy": true, "strains_along_the_cell_vectors_in_the_plane_percent": [0.0, 0.0], "principal_strains_in_the_plane_percent": [0.0, 0.0], "strain_along_the_growth_percent": 0.31, "mean_bonds_A": {"Hf–O": 2.07, "Ti–O": 1.979}, "mean_B_O_B_angles_degrees": {"in the plane": 168.1, "across the plane": 171.5}, "electronic_permittivity_r2scan": 7.09, "share_of_exact_exchange": 0.141, "orbitals_of_the_edges_r2scan": {"valence": {"O 2p": 0.747, "Pb 6s": 0.249}, "conduction": {"Ti 3d": 0.998}}, "gap_eV": {"r²SCAN": 1.822, "HSE06": 2.649, "dielectric-dependent hybrid": 2.532, "that hybrid with spin–orbit coupling": 2.509}, "structure_before_relaxing_A": {"symbols": ["O", "O", "O", "O", "O", "O", "O", "O", "O", "O", "O", "O", "Hf", "Ti", "Ti", "Ti", "Pb", "Pb", "Pb", "Pb"], "cell": [[5.627, 0.0, 0.0], [0.0, 5.627, 0.0], [0.0, 0.0, 7.957]], "positions": [[1.266075, 1.547425, -0.198944], [4.079575, 1.266075, 0.198944], [1.547425, 4.360925, -0.198944], [4.360925, 4.079575, 0.198944], [0.281322, 0.0, 1.98925], [2.532178, 2.8135, 1.98925], [1.266075, 1.547425, 4.177444], [4.079575, 1.266075, 3.779556], [1.547425, 4.360925, 4.177444], [4.360925, 4.079575, 3.779556], [-0.281322, 0.0, 5.96775], [3.094822, 2.8135, 5.96775], [0.0, 0.0, 0.0], [2.8135, 2.8135, 0.0], [0.0, 0.0, 3.9785], [2.8135, 2.8135, 3.9785], [2.8135, 0.0, 1.98925], [0.0, 2.8135, 1.98925], [2.8135, 0.0, 5.96775], [0.0, 2.8135, 5.96775]]}, "structure_after_relaxing_A": {"symbols": ["O", "O", "O", "O", "O", "O", "O", "O", "O", "O", "O", "O", "Hf", "Ti", "Ti", "Ti", "Pb", "Pb", "Pb", "Pb"], "cell": [[5.627, 0.0, 0.0], [0.0, 5.627, 0.0], [0.002842, -0.023835, 7.98154]], "positions": [[1.248949, 1.627693, 7.887752], [3.975105, 1.245783, 0.103112], [1.654737, 4.357382, 7.878428], [4.380893, 3.975472, 0.093788], [0.150415, -0.020597, 2.061173], [2.669803, 2.826405, 2.014811], [1.447405, 1.357606, 4.079547], [4.25915, 1.434729, 3.885592], [1.370692, 4.168436, 4.095947], [4.182437, 4.245559, 3.901992], [5.479427, -0.003238, 5.920367], [2.960039, 2.77676, 5.966728], [-0.0, -0.0, -0.0], [2.8135, 2.8135, -0.0], [0.001421, -0.011918, 3.99077], [2.814921, 2.801582, 3.99077], [2.809032, -0.021255, 2.055661], [0.018607, 2.807134, 2.055517], [2.82081, -0.00258, 5.925878], [-0.015765, 2.796031, 5.926023]]}}], "superlattice": {"thicknesses_A": {"PbHf₀.₂₅Ti₀.₇₅O₃": 21.9, "Sr₀.₅Pb₀.₅SnO₃": 26.9}, "atoms_held": [1, 3, 6, 8, 11, 14, 17, 20, 23, 26, 29, 31, 34, 36, 39, 42, 45, 48, 51, 53, 56, 59, 63, 66, 70, 73, 76, 79, 82, 85, 89, 92, 95, 98, 102, 105, 108, 111, 115, 118], "structure_before_relaxing_A": {"symbols": ["O", "O", "O", "O", "O", "O", "O", "O", "O", "O", "O", "O", "O", "O", "O", "O", "O", "O", "O", "O", "O", "O", "O", "O", "O", "O", "O", "O", "O", "O", "O", "O", "O", "Hf", "Hf", "Hf", "Ti", "Ti", "Ti", "Ti", "Ti", "Ti", "Ti", "Ti", "Pb", "Pb", "Pb", "Pb", "Pb", "Pb", "Pb", "Pb", "Pb", "Pb", "Pb", "O", "O", "O", "O", "O", "O", "O", "O", "O", "O", "O", "O", "O", "O", "O", "O", "O", "O", "O", "O", "O", "O", "O", "O", "O", "O", "O", "O", "O", "O", "O", "O", "O", "O", "O", "O", "O", "O", "O", "Sn", "Sn", "Sn", "Sn", "Sn", "Sn", "Sn", "Sn", "Sn", "Sn", "Sn", "Sn", "Sn", "Sr", "Sr", "Sr", "Pb", "Pb", "Pb", "Sr", "Sr", "Sr", "Sr", "Pb", "Pb", "Pb"], "cell": [[5.627, 0.0, 0.0], [0.0, 5.627, 0.0], [0.007815, -0.065546, 48.876766]], "positions": [[1.253922, 1.585982, 48.782978], [1.248949, 1.627693, 7.887752], [1.251791, 1.603858, 15.869292], [3.977947, 1.221948, 8.084652], [3.980789, 1.198113, 16.066192], [1.65971, 4.315671, 48.773654], [1.654737, 4.357382, 7.878428], [1.657579, 4.333547, 15.859968], [4.383735, 3.951637, 8.075328], [4.386577, 3.927802, 16.056868], [0.150415, 5.606403, 2.061173], [0.153257, 5.582568, 10.042713], [0.156099, 5.558733, 18.024253], [2.669803, 2.826405, 2.014811], [2.672645, 2.80257, 9.996351], [2.675487, 2.778735, 17.977891], [1.447405, 1.357606, 4.079547], [1.450247, 1.333771, 12.061087], [1.453089, 1.309936, 20.042627], [4.25915, 1.434729, 3.885592], [4.261992, 1.410894, 11.867132], [4.264834, 1.387059, 19.848672], [1.370692, 4.168436, 4.095947], [1.373534, 4.144601, 12.077487], [1.376376, 4.120766, 20.059027], [4.182437, 4.245559, 3.901992], [4.185279, 4.221724, 11.883532], [4.188121, 4.197889, 19.865072], [5.479427, -0.003238, 5.920367], [5.482269, 5.599927, 13.901907], [2.960039, 2.77676, 5.966728], [2.962881, 2.752925, 13.948268], [2.965723, 2.72909, 21.929808], [-0.0, 0.0, 0.0], [0.002842, 5.603165, 7.98154], [0.005684, 5.57933, 15.96308], [2.816342, 2.789665, 7.98154], [2.819184, 2.76583, 15.96308], [0.001421, 5.615082, 3.99077], [0.004263, 5.591247, 11.97231], [0.007105, 5.567412, 19.95385], [2.814921, 2.801582, 3.99077], [2.817763, 2.777747, 11.97231], [2.820605, 2.753912, 19.95385], [2.809032, 5.605745, 2.055661], [2.811874, 5.58191, 10.037201], [2.814716, 5.558075, 18.018741], [0.018607, 2.807134, 2.055517], [0.021449, 2.783299, 10.037057], [0.024291, 2.759464, 18.018597], [2.82081, -0.00258, 5.925878], [2.823652, 5.600585, 13.907418], [5.611235, 2.796031, 5.926023], [5.614077, 2.772196, 13.907563], [5.616919, 2.748361, 21.889103], [1.191874, 1.563244, 23.747545], [1.191874, 1.563244, 32.032939], [1.191874, 1.563244, 40.318333], [3.959278, 1.075893, 24.192162], [3.959278, 1.075893, 32.477556], [3.959278, 1.075893, 40.76295], [3.951462, 1.141439, 0.171579], [1.683354, 4.420015, 23.849004], [1.683354, 4.420015, 32.134398], [1.683354, 4.420015, 40.419792], [4.450758, 3.932664, 24.293621], [4.450758, 3.932664, 32.579015], [4.450758, 3.932664, 40.864409], [4.442942, 3.99821, 0.273038], [0.299938, 0.015118, 26.091932], [0.299938, 0.015118, 34.377326], [0.299938, 0.015118, 42.66272], [2.511548, 2.750029, 26.091932], [2.511548, 2.750029, 34.377326], [2.511548, 2.750029, 42.66272], [1.191874, 1.563244, 28.436318], [1.191874, 1.563244, 36.721712], [1.191874, 1.563244, 45.007106], [3.959278, 1.075893, 27.991701], [3.959278, 1.075893, 36.277095], [3.959278, 1.075893, 44.562489], [1.683354, 4.420015, 28.334859], [1.683354, 4.420015, 36.620253], [1.683354, 4.420015, 44.905647], [4.450758, 3.932664, 27.890242], [4.450758, 3.932664, 36.175636], [4.450758, 3.932664, 44.46103], [5.342692, 5.48079, 21.949235], [5.342692, 5.48079, 30.234629], [5.342692, 5.48079, 38.520023], [5.342692, 5.48079, 46.805417], [3.131082, 2.745879, 30.234629], [3.131082, 2.745879, 38.520023], [3.131082, 2.745879, 46.805417], [0.007815, 5.561454, 24.020583], [0.007815, 5.561454, 32.305977], [0.007815, 5.561454, 40.591371], [2.821316, 2.747954, 24.020583], [2.821316, 2.747954, 32.305977], [2.821316, 2.747954, 40.591371], [2.8135, 2.8135, -0.0], [0.007815, 5.561454, 28.16328], [0.007815, 5.561454, 36.448674], [0.007815, 5.561454, 44.734068], [2.821316, 2.747954, 28.16328], [2.821316, 2.747954, 36.448674], [2.821316, 2.747954, 44.734068], [2.855782, 5.433637, 26.091932], [2.855782, 5.433637, 34.377326], [2.855782, 5.433637, 42.66272], [0.027045, 2.640789, 26.091932], [0.027045, 2.640789, 34.377326], [0.027045, 2.640789, 42.66272], [2.786849, 0.062271, 21.949235], [2.786849, 0.062271, 30.234629], [2.786849, 0.062271, 38.520023], [2.786849, 0.062271, 46.805417], [5.615585, 2.855119, 30.234629], [5.615585, 2.855119, 38.520023], [5.615586, 2.855119, 46.805417]]}, "structure_after_relaxing_A": {"symbols": ["O", "O", "O", "O", "O", "O", "O", "O", "O", "O", "O", "O", "O", "O", "O", "O", "O", "O", "O", "O", "O", "O", "O", "O", "O", "O", "O", "O", "O", "O", "O", "O", "O", "Hf", "Hf", "Hf", "Ti", "Ti", "Ti", "Ti", "Ti", "Ti", "Ti", "Ti", "Pb", "Pb", "Pb", "Pb", "Pb", "Pb", "Pb", "Pb", "Pb", "Pb", "Pb", "O", "O", "O", "O", "O", "O", "O", "O", "O", "O", "O", "O", "O", "O", "O", "O", "O", "O", "O", "O", "O", "O", "O", "O", "O", "O", "O", "O", "O", "O", "O", "O", "O", "O", "O", "O", "O", "O", "O", "Sn", "Sn", "Sn", "Sn", "Sn", "Sn", "Sn", "Sn", "Sn", "Sn", "Sn", "Sn", "Sn", "Sr", "Sr", "Sr", "Pb", "Pb", "Pb", "Sr", "Sr", "Sr", "Sr", "Pb", "Pb", "Pb"], "cell": [[5.627, 0.0, 0.0], [0.0, 5.627, 0.0], [0.007815, -0.065546, 48.876766]], "positions": [[1.211528, 1.565305, 48.63083], [1.248949, 1.627693, 7.887752], [1.305432, 1.536783, 15.860226], [3.977947, 1.221948, 8.084652], [3.994381, 1.190137, 16.045575], [1.681068, 4.405164, 48.674966], [1.654737, 4.357382, 7.878428], [1.615229, 4.269508, 15.84937], [4.383735, 3.951637, 8.075328], [4.384399, 3.913615, 16.043236], [0.150246, 5.523997, 2.052514], [0.153257, 5.582568, 10.042713], [0.126949, 5.45688, 18.045531], [2.645311, 2.666575, 2.057696], [2.672645, 2.80257, 9.996351], [2.714389, 2.666598, 17.989962], [1.414642, 1.308085, 4.117293], [1.450247, 1.333771, 12.061087], [1.414802, 1.277024, 20.084143], [4.215388, 1.306873, 3.914301], [4.261992, 1.410894, 11.867132], [4.208857, 1.258352, 19.887064], [1.393603, 4.116296, 4.100801], [1.373534, 4.144601, 12.077487], [1.440143, 4.118673, 20.092214], [4.22105, 4.110094, 3.896531], [4.185279, 4.221724, 11.883532], [4.233659, 4.083589, 19.873274], [5.46649, -0.130391, 5.922548], [5.482269, 5.599927, 13.901907], [2.968442, 2.702052, 5.980964], [2.962881, 2.752925, 13.948268], [3.028776, 2.723302, 21.9217], [-0.002367, 0.021473, -0.054934], [0.002842, 5.603165, 7.98154], [-0.001062, 5.609308, 15.975201], [2.816342, 2.789665, 7.98154], [2.805313, 2.802987, 15.942573], [0.01019, 5.743274, 3.985496], [0.004263, 5.591247, 11.97231], [-0.003331, 5.703716, 19.999138], [2.797235, 2.925687, 4.014767], [2.817763, 2.777747, 11.97231], [2.797227, 2.889049, 19.958485], [2.818224, 5.806542, 2.06862], [2.811874, 5.58191, 10.037201], [2.80232, 5.822507, 18.017779], [-0.013176, 2.987732, 2.109415], [0.021449, 2.783299, 10.037057], [-0.061835, 2.958758, 18.031543], [2.836895, 0.169066, 5.955235], [2.823652, 5.600585, 13.907418], [5.58555, 2.951652, 5.954279], [5.614077, 2.772196, 13.907563], [5.568267, 2.900175, 21.900088], [1.145787, 1.597011, 23.790976], [1.191874, 1.563244, 32.032939], [1.194996, 1.559002, 40.305502], [3.929372, 1.037319, 24.126542], [3.959278, 1.075893, 32.477556], [3.961712, 1.078086, 40.752364], [3.928795, 1.134066, 0.070902], [1.706437, 4.438963, 23.854138], [1.683354, 4.420015, 32.134398], [1.679336, 4.415738, 40.403662], [4.483179, 3.890851, 24.18999], [4.450758, 3.932664, 32.579015], [4.447467, 3.934786, 40.850411], [4.492856, 3.932421, 0.129701], [0.265502, 0.012864, 26.081003], [0.299938, 0.015118, 34.377326], [0.302613, 0.008561, 42.63584], [2.532588, 2.748332, 26.074712], [2.511548, 2.750029, 34.377326], [2.511314, 2.752057, 42.638443], [1.182101, 1.569125, 28.407371], [1.191874, 1.563244, 36.721712], [1.198247, 1.553758, 44.963097], [3.947374, 1.067148, 27.994969], [3.959278, 1.075893, 36.277095], [3.96119, 1.074089, 44.525526], [1.683475, 4.423563, 28.313827], [1.683354, 4.420015, 36.620253], [1.682122, 4.415732, 44.86796], [4.451784, 3.927572, 27.895348], [4.450758, 3.932664, 36.175636], [4.452808, 3.928069, 44.44166], [5.440975, 5.444345, 21.932039], [5.34892, 5.482825, 30.231978], [5.342692, 5.48079, 38.520023], [5.372514, 5.488424, 46.754285], [3.122829, 2.746118, 30.230384], [3.131082, 2.745879, 38.520023], [3.131255, 2.740513, 46.756458], [0.013648, 5.561171, 24.010709], [0.007815, 5.561454, 32.305977], [0.007179, 5.560743, 40.577974], [2.811537, 2.735915, 23.994249], [2.821316, 2.747954, 32.305977], [2.820696, 2.747391, 40.579344], [2.816099, 2.836289, -0.037471], [0.000547, 5.558925, 28.159505], [0.007815, 5.561454, 36.448674], [0.009191, 5.560648, 44.692676], [2.822811, 2.747709, 28.15531], [2.821316, 2.747954, 36.448674], [2.81888, 2.744452, 44.699976], [2.850887, 5.436051, 26.078825], [2.855782, 5.433637, 34.377326], [2.852338, 5.432414, 42.638485], [0.048005, 2.633972, 26.063138], [0.027045, 2.640789, 34.377326], [0.024631, 2.641577, 42.642732], [2.810241, 0.032722, 21.897066], [2.784325, 0.058755, 30.229838], [2.786849, 0.062271, 38.520023], [2.787556, 0.062057, 46.74978], [5.612427, 2.8508, 30.227326], [5.615585, 2.855119, 38.520023], [5.599471, 2.865138, 46.770929]]}}, "run_times": ["r²SCAN relaxation of a strained layer in the DFT code, 4 runs (20 atoms): 72 to 153 s each on 16 vCPUs (AMD EPYC, Intel Xeon).", "r²SCAN bands and permittivity of a strained layer in the DFT code, 2 runs (20 atoms): 124 to 207 s each on 16 vCPUs (Intel Xeon).", "r²SCAN, HSE06, dielectric-dependent hybrid and spin–orbit levels of a strained layer in the DFT code, 2 runs (20 atoms): 170 to 261 s each on 16 vCPUs (AMD EPYC, Intel Xeon).", "r²SCAN relaxation of the superlattice (120 atoms): 305 s on 16 vCPUs (Intel Xeon)."]}